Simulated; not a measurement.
{"subject": "AlN with Te on 2.78% of the N sites (1.3×10²¹ cm⁻³)", "series": ["Dopants on 2.78% of the N sites of AlN (1.3×10²¹ cm⁻³)", "Te on N in AlN"], "host": {"name": "AlN", "space_group": "P6_3mc", "conventional_vectors_ang": {"a": [3.107, 0.0, 0.0], "b": [-1.554, 2.691, 0.0], "c": [0.0, 0.0, 4.979]}, "about": "Its lattice was relaxed beforehand in our DFT code, with r²SCAN.", "conduction_edge_at": "Γ", "valence_edge_at": "Γ"}, "cell": {"about": "One neutral dopant in a periodic cell with the undoped lattice, so the dopants form an ordered array, all of them substitutional, with no pairs, clusters or compensating defects. It doesn't show whether so much can be dissolved, or how much of it would be active in a real sample. In particular, one neutral dopant can't form a negative DX centre by taking another's electron.", "formula": "Al36N35Te", "nearest_dopants_apart_ang": 9.3, "vectors_ang": [[4.661, -8.072, 0.0], [-9.321, 0.0, 0.0], [0.0, 0.0, -9.958]]}, "structure": {"method": "r²SCAN in VASP 6.6.1 (our patched build), on a k-mesh of 3×3×3, through Γ, with our own optimiser. PBEsol first relaxed 6 starts with no symmetry in a cell of 72 atoms: the dopant on its site, with its neighbours moved out or in, with a bond broken in either of two ways, and shaken. r²SCAN then relaxed the lowest few there, each with the symmetry that it nearly had, and the best once more with no symmetry and a bond stretched. A form with less symmetry is taken only if it's lower by about 0.03 eV. In r²SCAN, a dopant whose valence differs from the replaced atom's began with a moment, and unless one is given lost it, or was lower without it. A hybrid's own relaxation, which wasn't run, might trap a carrier that this leaves free.", "site": "N site, beside 4 Al", "point_group": "m", "keeps_the_site's_symmetry": false, "dopant's_move_ang": 0.13, "bonds_ang": ["Al 2.381", "Al 2.381", "Al 2.435", "Al 2.466"], "moment_bohr_magnetons": 1.0, "the_replaced_atom's_bonds_ang": ["Al 1.888", "Al 1.888", "Al 1.888", "Al 1.900"], "atoms_near_the_dopant_ang": ["Te 0.000 0.000 0.000", "Al 1.877 -1.186 0.862", "Al -1.877 -1.186 0.862", "Al 0.000 2.258 0.912", "Al 0.000 -0.082 -2.464", "N -1.631 2.630 0.039", "N 1.631 2.630 0.039", "N 0.000 1.783 -2.543", "N 1.617 -1.020 -2.508", "N -1.617 -1.020 -2.508", "N -3.158 -0.087 0.098", "N 3.158 -0.087 0.098", "Al 0.000 -0.090 3.193", "N 0.000 1.735 2.757", "N 1.615 -2.844 0.121", "N -1.615 -2.844 0.121", "N 1.595 -1.008 2.706", "N -1.595 -1.008 2.706", "Al -1.551 2.605 -1.832", "Al 1.551 2.605 -1.832", "Al -3.105 -0.091 -1.815", "Al 3.105 -0.091 -1.815", "Al -3.109 1.713 0.674", "Al 3.109 1.713 0.674", "Al 1.572 -2.773 -1.788", "Al -1.572 -2.773 -1.788", "Al 0.000 -3.679 0.685"], "other_forms": [{"energy_over_it_eV": 0.49, "site": "N site, beside 4 Al", "point_group": "3m", "keeps_the_site's_symmetry": true, "dopant's_move_ang": 0.09, "bonds_ang": ["Al 2.402", "Al 2.402", "Al 2.402", "Al 2.464"], "moment_bohr_magnetons": 1.0}]}, "lattice_strain": {"method": "r²SCAN in VASP 6.6.1 (our patched build): the doped cell's stress, less the undoped cell's and corrected for the plane waves' cutoff and the forces left on its atoms, over the host's stiffness. This is the strain that would free the cell, to first order, averaged over the dopant's orientations. It includes the free carriers' own effect. The bands below are at the undoped lattice, and the gap's further change is the undoped host's under this strain, in r²SCAN.", "known_error": "Against measured lattices, for 17 dopants in Si, Ge, diamond, GaAs, GaSb and two oxides, the median error in the strain over the dopants' density was 0.25 Å³, or 9%, with every sign right, which passed our check. In those oxides, Nb's in SrTiO₃ was 1% too large, and Sn's in In₂O₃ 37% too small. It has no layered host.", "mean_linear_strain_percent": 1.112, "by_axis_percent": {"across c": 1.058, "along c": 1.219}, "linear_strain_over_the_dopants'_density_ang3": 8.33, "gap's_further_change_eV": -0.297}, "bands": {"method": "Each method is a self-consistent run in VASP 6.6.1 (our patched build) on the structure above, with a Gaussian smearing of 0.08 eV and no spin–orbit coupling. Our own script unfolds its orbitals by projecting them on the host's Bloch states. A doped cell's band edge is where most of the weight of the host's edge state has gone, so the dopant's own states may lie in the gap beyond it. Where the dopant splits degenerate states, an edge or valley is the mean of those that fold onto one k-point of the cell. Changes are from the same cell with no dopant, and an edge's own shift is against the mean potential at the cores of the host's atoms beyond the dopant's neighbours. A share on an atom is that of the weight within all the atoms' spheres. Carriers count as free where over half of their orbital (or 35%, if that gives a whole number of them) lies on the host's few states nearest the edge, or nearly all on its nearest dozen, and the edge itself holds some. Two filled orbitals that share one such state evenly count as one. The plane waves reach 430 eV, with the PAW files Al_GW, N_GW and Te_GW. The array folds host states near the conduction edge onto each other, and the dopant's self-consistent potential mixes them. The scattering potential is the root-mean-square matrix element between those that first become nearly level, about 0.80 eV from the edge and 0.63 Å⁻¹ apart, times the cell's volume. Where a second band is nearly level at the same wavevector, the mean includes the element with it too, which may be zero by symmetry. In the Born approximation the rate of scattering between them goes as its square. It isn't a mobility, and says nothing of scattering between other states. It's left out where the dopant mixes them strongly with further levels. Levels are from the doped cell's valence edge, and their ranges are over the k-points that were run. The dopant's own are the states with over a quarter of their weight on it, within the energies that were looked at. For these levels, an edge that isn't well defined is taken as the undoped cell's, aligned by the potential at the cores, or, in a cell with no free carriers or partly filled band, as its lowest empty level, if that is higher.", "known_error": "Which of a dopant's carriers are bound, and its own levels, weren't checked against measurements, and one dopant in a cell can't be a mixture of charge states. Mo on 6.25% of In₂O₃'s In sites has no free electrons here in HSE06, though measured Mo-doped films have 2 to 5×10²⁰ cm⁻³. In our tests on F in ZnO and Al in Si, a cutoff of 620 eV with finer grids moved the meta-GGAs' change of gap, Fermi level and mass by at most 1%. For Al in 54 atoms of Si, a finer k-mesh moved HSE06's by 3%, 1% and under 1%. The array's shape matters. For 147 dopants in two shapes of cell, scaled to one concentration, r²SCAN's change of gap differed by a median of 0.012 eV (28% of it), and for one in ten by over 0.04 eV, or more than its own size.", "HSE06, a screened hybrid": {"k_mesh": "2×2×2, shifted off Γ", "spin": "It was started with a moment, and the array's moments are all parallel. An edge's level is the two spins' mean.", "outcome": "It gives no free carriers.", "moment_bohr_magnetons": {"cell": 1.0, "in_the_dopant's_sphere": 0.0, "in_its_neighbours'": 0.14}, "undoped_gap_eV": 5.582, "conduction_edge": {"shift_eV": -0.067, "weight_kept_percent": 66, "on_the_dopant_percent": 0.9, "split_in_the_majority_spin_between": [{"shift_eV": -1.764, "weight_percent": 13}, {"shift_eV": -0.011, "weight_percent": 66}, {"shift_eV": 0.839, "weight_percent": 7}], "minority_spin_over_majority_eV": -0.112}, "valence_edge": {"note": "It isn't well defined, since the dopant spreads its weight over levels that lie well apart.", "split_in_the_minority_spin_between": [{"shift_eV": -0.248, "weight_percent": 66}, {"shift_eV": 0.585, "weight_percent": 29}]}, "gap_between_the_cell's_filled_and_empty_bands_at_the_k_points_run_eV": 1.427, "conduction_band_at_the_level_that_one_electron_for_each_dopant_would_reach": {"slope_over_the_undoped_band's": 0.85, "at_each_pair_of_k_points": [0.91, 0.84, 0.83], "with_only_the_seven_nearest_put_down_to_the_array": 0.83, "with_the_array's_own_slowing": 0.6, "weight_kept_percent": 57, "on_the_dopant_percent": 2.0, "mostly_in_its_shell": "d", "on_the_replaced_atom_when_undoped_percent": 0.8}, "scattering_potential_for_electrons_eV_ang3": 68.0, "impurity_bands_in_the_gap": [{"spin": "majority", "range_at_its_few_k_points_eV": [0.21, 0.58], "on_the_dopant_percent": 46, "on_its_neighbours_percent": 8, "can_hold_electrons": 1}, {"spin": "minority", "range_at_its_few_k_points_eV": [0.22, 0.58], "on_the_dopant_percent": 46, "on_its_neighbours_percent": 8, "can_hold_electrons": 1}, {"spin": "majority", "range_at_its_few_k_points_eV": [0.59, 1.1], "on_the_dopant_percent": 42, "on_its_neighbours_percent": 7, "can_hold_electrons": 2}, {"spin": "minority", "range_at_its_few_k_points_eV": [0.6, 1.13], "on_the_dopant_percent": 42, "on_its_neighbours_percent": 7, "can_hold_electrons": 2}, {"spin": "majority", "range_at_its_few_k_points_eV": [3.82, 4.03], "on_the_dopant_percent": 1, "on_its_neighbours_percent": 24, "can_hold_electrons": 1}], "dopant's_own_levels": [{"shell": "p", "spin": "majority", "range_at_its_few_k_points_eV": [0.21, 1.1], "on_the_dopant_percent": 44}, {"shell": "p", "spin": "minority", "range_at_its_few_k_points_eV": [0.22, 1.12], "on_the_dopant_percent": 43}], "energies_looked_at_eV": [-1.3, 7.9], "notes": ["Its k-mesh is too coarse to give a wide band's mean level or filling, and may part one such band into several entries."]}, "r²SCAN, a meta-GGA": {"k_mesh": "3×3×3, through Γ", "spin": "It was started with a moment, and the array's moments are all parallel. An edge's level is the two spins' mean.", "outcome": "It gives no free carriers.", "moment_bohr_magnetons": {"cell": 1.0, "in_the_dopant's_sphere": 0.0, "in_its_neighbours'": 0.14}, "undoped_gap_eV": 4.882, "conduction_edge": {"shift_eV": -0.048, "weight_kept_percent": 65, "on_the_dopant_percent": 0.8, "split_in_the_majority_spin_between": [{"shift_eV": -1.348, "weight_percent": 16}, {"shift_eV": 0.011, "weight_percent": 65}], "minority_spin_over_majority_eV": -0.119}, "valence_edge": {"note": "It isn't well defined, since the dopant spreads its weight over levels that lie well apart.", "split_in_the_minority_spin_between": [{"shift_eV": -0.251, "weight_percent": 61}, {"shift_eV": 0.49, "weight_percent": 33}]}, "gap_between_the_cell's_filled_and_empty_bands_at_the_k_points_run_eV": 1.004, "scattering_potential_for_electrons_eV_ang3": 69.0, "impurity_bands_in_the_gap": [{"spin": "majority", "range_at_its_few_k_points_eV": [0.16, 1.0], "on_the_dopant_percent": 41, "on_its_neighbours_percent": 7, "can_hold_electrons": 3}, {"spin": "minority", "range_at_its_few_k_points_eV": [0.17, 1.02], "on_the_dopant_percent": 40, "on_its_neighbours_percent": 7, "can_hold_electrons": 3}, {"spin": "majority", "range_at_its_few_k_points_eV": [3.53, 3.77], "on_the_dopant_percent": 0, "on_its_neighbours_percent": 24, "can_hold_electrons": 1}], "dopant's_own_levels": [{"shell": "p", "spin": "majority", "range_at_its_few_k_points_eV": [0.3, 1.0], "on_the_dopant_percent": 41}, {"shell": "p", "spin": "minority", "range_at_its_few_k_points_eV": [0.31, 1.02], "on_the_dopant_percent": 41}], "energies_looked_at_eV": [-1.3, 7.2], "notes": ["Its k-mesh is too coarse to give a wide band's mean level or filling, and may part one such band into several entries."]}, "TASK, a meta-GGA made for band gaps": {"k_mesh": "3×3×3, through Γ", "spin": "It was started with a moment, and the array's moments are all parallel. An edge's level is the two spins' mean.", "outcome": "It gives no free carriers.", "moment_bohr_magnetons": {"cell": 1.0, "in_the_dopant's_sphere": 0.0, "in_its_neighbours'": 0.16}, "undoped_gap_eV": 5.876, "conduction_edge": {"shift_eV": -0.098, "weight_kept_percent": 66, "on_the_dopant_percent": 0.8, "split_in_the_majority_spin_between": [{"shift_eV": -1.939, "weight_percent": 11}, {"shift_eV": -0.047, "weight_percent": 66}, {"shift_eV": 0.799, "weight_percent": 8}], "minority_spin_over_majority_eV": -0.103}, "valence_edge": {"note": "It isn't well defined, since the dopant spreads its weight over levels that lie well apart.", "split_in_the_minority_spin_between": [{"shift_eV": -0.253, "weight_percent": 61}, {"shift_eV": 0.522, "weight_percent": 33}]}, "gap_between_the_cell's_filled_and_empty_bands_at_the_k_points_run_eV": 1.589, "scattering_potential_for_electrons_eV_ang3": 88.0, "impurity_bands_in_the_gap": [{"spin": "majority", "range_at_its_few_k_points_eV": [0.2, 1.04], "on_the_dopant_percent": 41, "on_its_neighbours_percent": 7, "can_hold_electrons": 3}, {"spin": "minority", "range_at_its_few_k_points_eV": [0.21, 1.07], "on_the_dopant_percent": 41, "on_its_neighbours_percent": 7, "can_hold_electrons": 3}, {"spin": "majority", "range_at_its_few_k_points_eV": [3.94, 4.14], "on_the_dopant_percent": 0, "on_its_neighbours_percent": 24, "can_hold_electrons": 1}], "dopant's_own_levels": [{"shell": "p", "spin": "majority", "range_at_its_few_k_points_eV": [0.34, 1.04], "on_the_dopant_percent": 41}, {"shell": "p", "spin": "minority", "range_at_its_few_k_points_eV": [0.36, 1.07], "on_the_dopant_percent": 41}], "energies_looked_at_eV": [-1.3, 8.3], "notes": ["Its k-mesh is too coarse to give a wide band's mean level or filling, and may part one such band into several entries."]}, "LAK, a meta-GGA made for gaps and bonding": {"k_mesh": "3×3×3, through Γ", "spin": "It was started with a moment, and the array's moments are all parallel. An edge's level is the two spins' mean.", "outcome": "It gives no free carriers.", "moment_bohr_magnetons": {"cell": 1.0, "in_the_dopant's_sphere": 0.0, "in_its_neighbours'": 0.14}, "undoped_gap_eV": 5.365, "conduction_edge": {"shift_eV": -0.093, "weight_kept_percent": 65, "on_the_dopant_percent": 0.8, "split_in_the_majority_spin_between": [{"shift_eV": -1.725, "weight_percent": 13}, {"shift_eV": -0.041, "weight_percent": 65}, {"shift_eV": 0.876, "weight_percent": 8}], "minority_spin_over_majority_eV": -0.104}, "valence_edge": {"note": "It isn't well defined, since the dopant spreads its weight over levels that lie well apart.", "split_in_the_minority_spin_between": [{"shift_eV": -0.239, "weight_percent": 63}, {"shift_eV": 0.537, "weight_percent": 30}]}, "gap_between_the_cell's_filled_and_empty_bands_at_the_k_points_run_eV": 1.368, "impurity_bands_in_the_gap": [{"spin": "majority", "range_at_its_few_k_points_eV": [0.21, 1.05], "on_the_dopant_percent": 40, "on_its_neighbours_percent": 8, "can_hold_electrons": 3}, {"spin": "minority", "range_at_its_few_k_points_eV": [0.22, 1.08], "on_the_dopant_percent": 40, "on_its_neighbours_percent": 8, "can_hold_electrons": 3}, {"spin": "majority", "range_at_its_few_k_points_eV": [3.64, 3.85], "on_the_dopant_percent": 1, "on_its_neighbours_percent": 24, "can_hold_electrons": 1}], "dopant's_own_levels": [{"shell": "p", "spin": "majority", "range_at_its_few_k_points_eV": [0.35, 1.05], "on_the_dopant_percent": 40}, {"shell": "p", "spin": "minority", "range_at_its_few_k_points_eV": [0.36, 1.08], "on_the_dopant_percent": 40}], "energies_looked_at_eV": [-1.3, 7.7], "notes": ["Its k-mesh is too coarse to give a wide band's mean level or filling, and may part one such band into several entries."]}, "agreement": "The methods agree on the number of free carriers."}, "run_times": ["PBEsol relaxation of a doped cell in VASP, 6 runs (72 atoms): 242 to 414 s each on 8 vCPUs (AMD EPYC, Intel Xeon).", "r²SCAN relaxation of a doped cell in VASP, 3 runs (72 atoms): 803 to 2,300 s each on 32 vCPUs (AMD EPYC, Intel Xeon).", "r²SCAN bands of the doped cell in VASP (72 atoms): 384 s on 32 vCPUs (AMD EPYC).", "r²SCAN bands of the undoped cell in VASP (72 atoms): 292 s on 32 vCPUs (Intel Xeon).", "TASK bands of the doped cell in VASP (72 atoms): 494 s on 32 vCPUs (Intel Xeon).", "TASK bands of the undoped cell in VASP (72 atoms): 368 s on 32 vCPUs (Intel Xeon).", "LAK bands of the doped cell in VASP (72 atoms): 1,187 s on 32 vCPUs (AMD EPYC).", "LAK bands of the undoped cell in VASP (72 atoms): 256 s on 32 vCPUs (AMD EPYC).", "HSE06 bands of the doped cell in VASP (72 atoms): 3,024 s on 32 vCPUs (AMD EPYC).", "HSE06 bands of the undoped cell in VASP (72 atoms): 1,860 s on 32 vCPUs (AMD EPYC).", "r²SCAN stress of the doped cell in VASP (72 atoms): 942 s on 16 vCPUs (AMD EPYC).", "r²SCAN stress of the undoped cell in VASP (72 atoms): 214 s on 16 vCPUs (AMD EPYC)."]}